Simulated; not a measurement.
{"formula": "SmFe4P12", "space_group": "Im-3", "property": "electron–phonon coupling and superconductivity", "method": {"name": "An attempt at harmonic phonons and their coupling to the electrons by linear response in r²SCAN, without spin–orbit coupling, and then at the isotropic Eliashberg equations, with an assumed μ* of 0.13, the conventional value (arXiv:cond-mat/9604124), which we take at the phonons' root mean square energy", "program": "our DFT code"}, "notes": ["Our DFT code relaxed the crystal again in r²SCAN, where its volume is the same. Linear response gave its harmonic phonons and their coupling to the electrons, on a mesh that stands for a supercell 13 Å wide. The electrons' smearing of 0.4 eV, with which the phonons were calculated, can hide a weak charge-density wave. For the sums over the Fermi surface, the phonons and their coupling were interpolated onto a much denser mesh.", "The remaining notes are on the crystal's structure and ground state.", "Sm is calculated as trivalent, with its 4f electrons held in the core, so their moment and levels are left out. Its PAW file is pslibrary's, regenerated with an added f projector that was set by agreement with VASP.", "r²SCAN puts the magnetic metals Cr, Fe and Co too low in energy beside many of their compounds, so one that has been made can seem unstable, most of all where that element is among its competing phases."], "caution": "Some of these results are doubtful; see the notes after them.", "structure": {"cell": {"a": 7.774}, "sites": [["Sm", "2a", 0, 0, 0], ["Fe", "8c", 0.25, 0.25, 0.25], ["P", "24g", 0, 0.1505, 0.3528]], "relaxed_in": "r²SCAN", "starting_structure": "a calculated one from the Materials Project"}, "values": {"electron_phonon_coupling_lambda": null, "superconducting_temperature_without_4f_moments_K": null}, "ground_state": {"method": "r²SCAN", "program": "our DFT code", "energy_above_hull_meV_per_atom": 17, "magnetic_order_without_4f_moments": "none"}, "notes_on_the_results": {"notes": ["No value is given. Its Fermi surface has features that are too fine for the mesh. There were 2 runs, in which the phonons' mesh, the k-points and the Fermi surface's mesh stood for supercells of the following widths. At 13, 27 and 81 Å, the Fermi surface wasn't well resolved, and λ was 1.01. At 13, 27 and 108 Å, the same happened. No larger mesh was tried, by our limits on a calculation's memory and time.", "The run's numbers follow all the same. They may be far off.", "Coupling: λ = 1.01, with 0.59 states per eV per atom at r²SCAN's Fermi level. The density of states is averaged over much less than 0.1 eV, and a mean over that range differs from it. The phonons that couple have a logarithmic mean of 31.9 meV and a root mean square of 35.4 meV, so λ⟨ω²⟩ = 1271 meV². That product goes inversely as the mass of the atoms that move, so it weighs light atoms most, and compares the strength of scattering only between crystals of like masses. The highest phonon is 54.4 meV.", "Phonons under 31.5 meV give half of λ. By wavevector, the 37% of the zone that couples most strongly gives half. The three lowest of the 51 branches give 4%. By the atoms that move, Sm gives 0.04, Fe gives 0.25 and P gives 0.73.", "Transition: the isotropic Eliashberg equations give 22.6 K with an assumed repulsion of μ* = 0.13 at the phonons' root mean square energy, 27.0 K with 0.10 and 18.5 K with 0.16. McMillan's formula gives 22.7 K, and Allen and Dynes's 23.9 K.", "The anisotropic equations, which let the gap vary over the Fermi surface as it can in a clean crystal, and follow the density of states away from the Fermi level, give 20.8 K. At a quarter of that temperature, the middle 90% of the states at the Fermi level have gaps of 1.95 to 3.81 meV, a spread of 55% of their mean. They fall into two groups, with about 10% of the states near 1.95 and the rest near 3.56 meV.", "The coupling makes the electrons 1 + λ = 2.01 times as heavy, and with that their heat capacity over the temperature is γ = 47.64 mJ/(mol K²) per formula unit. The bands alone give a plasma energy of E = 1.6 eV and a Fermi speed of v = 0.15 × 10⁶ m/s, in the mean over directions. Without defects, the London penetration depth is then ħc√(1 + λ)/E = 173 nm. Mitrović's fit gives a superconducting gap of Δ = 3.78 meV for the isotropic transition, and so a coherence length of ħv/(πΔ(1 + λ)) = 4.22 nm. The isotropic gap and coherence length may be far off in a crystal with two groups of gaps.", "With an eighth of the points on the mesh for the Fermi surface, λ comes out within 1%, and the transition 0.1 K higher. The density of states on the mesh for the Fermi surface is 16% above the converged one, so λ is probably about as much too high. The figure that is given for the states at the Fermi level is the converged one, and not the mesh's. These numbers are from the run at 13, 27 and 108 Å.", "The Fermi level lies on a narrow peak, where the density of states is 33% above its mean over about 0.2 eV either way. The smeared phonons don't feel that peak, and scattering would wash it out, so λ may be too high. Spin fluctuations are left out, and if they are strong here they would lower the transition, or remove it. The 4f moments of Sm, which would break the pairs and could remove any transition, are left out."], "on_the_method": {"known_error": "In our tests on 39 superconductors it gave 0.3 to 5.5 times the measured transition temperature, and typically 1.3 times, on 20 its λ was typically 1.5 times the value inferred from experiment, and a few metals that hardly superconduct, or don't, got transitions of up to 12 K, but no crystal in those tests has 4f moments. Those runs had passed the checks that this one failed."}}, "run_times": {"this_property": ["Our DFT code, r²SCAN single point, 2 runs (17 atoms): 8 s (4×4×4 k-mesh) and 25 s (8×8×8 k-mesh) on 4 vCPUs (Intel Xeon).", "Our DFT code, r²SCAN relaxation (17 atoms, 6×6×6 k-mesh, 3 steps): 10 s on 16 vCPUs (Intel Xeon).", "Our DFT code, r²SCAN DFPT electron–phonon coupling with its ground state, Boltzmann resistivity and Eliashberg equations, 2 runs (17 atoms, 4×4×4 k-mesh, 2×2×2 q-mesh): 23 min (12×12×12 fine k- and q-mesh) and 23 min (16×16×16 fine k- and q-mesh) on 60 vCPUs (Intel Xeon).", "Together these used 47 vCPU-hours."]}}